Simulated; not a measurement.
{"formula": "RbNb3VCl11", "space_group": "Pnma", "property": "a calculation that gave no result", "of": {"calculation": "the analysis of the band edges"}, "method": {"name": "the analysis of the band edges, for the crystal as relaxed in r²SCAN+U (U = 1 eV on V)", "program": "dft"}, "notes": ["The remaining notes are on the crystal's structure and ground state.", "In our tests on five chlorides and bromides, the gap in r²SCAN with a U was up to 1.5 eV too narrow.", "r²SCAN+U can choose the wrong magnetic order, or give one to a crystal that really has none."], "structure": {"cell": {"a": 13.083, "b": 6.845, "c": 17.281}, "sites": [["Rb", "4c", 0.0087, 0.25, 0.2373], ["Nb", "4c", 0.3097, 0.25, 0.853], ["Nb", "8d", 0.2474, 0.5447, 0.4865], ["V", "4c", 0.3182, 0.25, 0.6629], ["Cl", "4c", 0.1381, 0.25, 0.91], ["Cl", "4c", 0.1723, 0.25, 0.5697], ["Cl", "4c", 0.3248, 0.25, 0.4157], ["Cl", "4c", 0.3439, 0.25, 0.0794], ["Cl", "4c", 0.4626, 0.25, 0.7546], ["Cl", "8d", 0.086, 0.5027, 0.4168], ["Cl", "8d", 0.1059, 0.0051, 0.0792], ["Cl", "8d", 0.2423, 0.0084, 0.7546]], "relaxed_in": "r²SCAN+U (U = 1 eV on V)", "starting_structure": "a measured one from the Crystallography Open Database"}, "ground_state": {"method": "r²SCAN+U", "program": "dft", "energy_above_hull_meV_per_atom": 0, "magnetic_order": "antiferromagnetic"}, "notes_on_the_results": {"notes": ["The DFT code has no result, since this run didn't finish."]}, "run_times": {"this_calculation": ["r²SCAN+U single point with density of states, out of memory (128 atoms, 3×3×3 k-mesh, 80-point k-mesh for the density of states, spin-polarised): 22 min on 32 vCPUs (Intel Xeon)."]}}